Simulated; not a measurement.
{"material": "P3₂21 SiO₂(10-10) on Im-3m Mo(110)", "what": "A dielectric film's permittivity, and the inverse capacitance of its ideal interface, calculated in r²SCAN+rVV10", "check_against_measurements": "The interface capacitance from this method failed its check against measurements, so it is only an ideal, abrupt interface's and shouldn't be taken for a real device's. On six measured capacitors it did worse than guessing, being about 60 m²/F too low for two of amorphous Al₂O₃, for which sapphire stood in, and from 7 too low to 9 too high for the others. The permittivities were far better than guessing, but also missed the bars that were set beforehand: the static one through a few crystals with soft modes, and the electronic one narrowly.", "cell": {"method": "Both lattices are from r²SCAN+rVV10 in VASP, and the electrode is strained to fit the film. This is the pair's smallest fit, whose faces needn't be those that would grow. The learned potential PET-MAD, with D3's dispersion, relaxed 32 placings and chose the endings and how the two lie. r²SCAN+rVV10 in our DFT code then relaxed the stack to 0.01 eV/Å, within any symmetry that it nearly had, and with the electrode's last 3 Å held where that potential left it. The DFT runs have no spin. It wasn't searched for unstable modes, and nothing tests whether the two would react.", "film": {"bulk_lattice_lengths_A": [4.874, 4.874, 5.383], "atoms": 135, "thickness_between_outer_atoms_A": 20.3, "plane_at_the_interface_before_relaxing": "3 O"}, "electrode": {"bulk_lattice_lengths_A": [3.149, 3.149, 3.149], "atoms": 55, "thickness_between_outer_atoms_A": 8.9, "plane_at_the_interface_before_relaxing": "11 Mo", "strain_in_the_plane": "+3.1% and −1.0%"}, "shortest_distance_across": "2.09 Å, from the electrode's Mo to the film's O"}, "definitions": "The permittivity is along the film's normal. For a film of thickness t, 1/C per area is t/(ε ε₀) plus this one interface's inverse capacitance, and a capacitor's other interface adds its own. t counts from where the film would begin if all its atoms had the density of its middle, and each Å by which that plane is moved into the film adds 11.29/ε m²/F. A negative value only means that the film acts thinner than t. The added oxide thickness is the same quantity in Å of SiO₂. The electrode's imperfect screening is included. A small part of that, the Fermi level's rise within its bands, was worked out from its levels outside the program. Here t counts from 0.97 Å above the electrode's highest atom. Our DFT code's own output counts t from the input's dielectric_boundary, midway between the two sides, and lacks that small part, so it prints another value.", "with_relaxed_ions": {"method": "r²SCAN+rVV10, on 5×2 k-points with 0.15 eV of Gaussian smearing. A charged sheet over the film draws in 3×10¹² electrons per cm², and the values come from a straight line through the potential's change in the film. The ions relax in its field, at 0 K, with the film free along its normal and in shear but clamped in its plane. Constant forces cancel those that the first relaxation left.", "program": "Our DFT code (PAW, 500 eV)", "known_error": "The permittivity was a median of 4% from measurements at room temperature, on 39 crystals, but four of the five measured above 30 came out 18 to 110% too high. The inverse capacitance failed its check, and in trials on about 40 stacks a thicker film, a tighter relaxation or an electrode's finer k-mesh moved it by up to 0.8 m²/F, but for one that then fell into another structure.", "warnings": ["Some of these results are doubtful; see the notes after them."], "errors_from_the_lines_bend_and_any_leak_alone": {"permittivity": 0.08, "inverse_capacitance_m2_per_F": 0.4}, "static_permittivity": 4.59, "inverse_interface_capacitance_m2_per_F": -2.5, "added_oxide_thickness_A": -0.9, "notes_on_the_results": {"warnings": ["The gate stack's results may be inaccurate because the permittivity varies by 1.7% near the middle of the film. Use a thicker film of one material."]}}, "with_frozen_ions": {"method": "r²SCAN+rVV10, on 5×2 k-points with 0.15 eV of Gaussian smearing. A charged sheet over the film draws in 3×10¹² electrons per cm², and the values come from a straight line through the potential's change in the film. The ions are frozen.", "program": "Our DFT code (PAW, 500 eV)", "known_error": "The permittivity was 5% too high on average, against 36 measured crystals. This inverse capacitance wasn't compared with measurements. A k-mesh twice as fine moved it by up to 0.3 m²/F on ten electrodes. VASP repeated it within 0.5 on five of the six stacks that had a value in both codes.", "errors_from_the_lines_bend_and_any_leak_alone": {"permittivity": 0.006, "inverse_capacitance_m2_per_F": 0.1}, "electronic_permittivity": 2.43, "inverse_interface_capacitance_m2_per_F": -2.6, "added_oxide_thickness_A": -0.9}, "bulk_crystal": {"method": "The dielectric response of the film's bulk crystal in r²SCAN+rVV10, along the film's normal, at 0 K and in a fixed cell", "program": "our DFT code", "known_error": "Against measurements, the electronic value was 5% too high on average (41 crystals). The static one was a median of 5% off (43), but up to 60% too high where a mode is soft, and over three times too high in rutile.", "pressure_at_this_lattice_GPa": -0.2, "static_permittivity": 4.51, "electronic_permittivity": 2.43}, "structure": {"about": "As relaxed above. The first 135 atoms are the film's.", "cell_in_the_plane_A": [[0.0, 5.383], [-14.622, 0.0]], "symbols": "O Si O O O Si Si O O O Si O O O Si Si O O O Si O O O Si Si O O O Si O O O Si Si O O O Si O O O Si Si O O O Si O O O Si Si O O O Si O O O Si Si O O O Si O O O Si Si O O O Si O O O Si Si O O O Si O O O Si Si O O O Si O O O Si Si O O O Si O O O Si Si O O O Si O O O Si Si O O O Si O O O Si Si O O O Si O O O Si Si O O Mo Mo Mo Mo Mo Mo Mo Mo Mo Mo Mo Mo Mo Mo Mo Mo Mo Mo Mo Mo Mo Mo Mo Mo Mo Mo Mo Mo Mo Mo Mo Mo Mo Mo Mo Mo Mo Mo Mo Mo Mo Mo Mo Mo Mo Mo Mo Mo Mo Mo Mo Mo Mo Mo Mo", "positions_A": "-6.64 4.69 36.48; -10.68 3.62 35.81; -6.19 2.07 35.64; -9.34 3.90 34.96; -8.24 0.88 34.40; -6.75 1.46 34.25; -9.20 5.10 33.86; -5.79 0.33 33.60; -6.78 2.73 33.23; -8.64 4.47 32.49; -7.67 3.27 31.99; -8.55 2.04 31.43; -6.70 3.86 30.84; -5.71 0.85 30.26; -9.10 1.45 30.04; -6.67 -0.34 29.74; -8.14 0.26 29.50; -9.13 2.65 28.95; -6.12 4.43 28.35; -10.07 3.24 27.78; -6.11 2.04 27.24; -9.13 3.84 26.61; -8.15 0.84 26.07; -6.67 1.44 25.84; -9.10 -0.34 25.53; -5.71 0.25 25.31; -6.69 2.64 24.76; -8.54 4.45 24.14; -7.63 3.23 23.59; -8.59 2.04 23.05; -6.69 3.81 22.41; -5.71 0.87 21.98; -9.13 1.40 21.68; -6.64 -0.31 21.40; -8.13 0.25 21.15; -9.21 2.58 20.58; -5.99 4.61 20.00; -10.10 3.17 19.38; -6.53 2.40 18.82; -9.07 3.70 18.25; -8.48 0.85 17.74; -7.02 1.54 17.58; -9.13 4.83 17.07; -5.99 0.33 17.33; -7.04 2.40 16.14; -1.76 4.69 36.47; -5.81 3.62 35.81; -1.31 2.07 35.64; -4.47 3.90 34.96; -3.37 0.88 34.40; -1.88 1.45 34.25; -4.32 5.10 33.87; -0.92 0.33 33.60; -1.91 2.73 33.24; -3.77 4.47 32.50; -2.79 3.27 32.00; -3.68 2.04 31.44; -1.83 3.85 30.85; -0.84 0.85 30.26; -4.23 1.45 30.04; -1.80 -0.34 29.74; -3.27 0.26 29.51; -4.24 2.65 28.96; -1.25 4.43 28.35; -5.18 3.24 27.79; -1.25 2.05 27.21; -4.25 3.84 26.62; -3.28 0.86 26.06; -1.80 1.45 25.82; -4.23 -0.34 25.53; -0.84 0.26 25.30; -1.83 2.64 24.72; -3.67 4.46 24.14; -2.73 3.29 23.55; -3.67 2.15 22.91; -1.77 3.91 22.42; -0.85 0.90 21.79; -4.26 1.46 21.57; -1.79 -0.31 21.30; -3.29 0.26 21.09; -4.38 2.55 20.38; -1.24 4.45 19.92; -5.29 3.34 19.31; -1.28 2.05 18.86; -4.40 3.82 18.04; -3.45 0.87 17.91; -1.96 1.39 17.56; -4.43 5.18 17.10; -1.09 0.09 17.02; -1.85 2.44 16.31; -11.51 4.69 36.48; -0.93 3.61 35.81; -11.06 2.07 35.63; -14.21 3.90 34.96; -13.12 0.88 34.40; -11.63 1.45 34.25; -14.07 5.10 33.86; -10.67 0.33 33.60; -11.65 2.73 33.23; -13.52 4.47 32.49; -12.54 3.27 31.99; -13.43 2.05 31.43; -11.58 3.85 30.84; -10.58 0.85 30.26; -13.98 1.45 30.03; -11.54 -0.34 29.74; -13.02 0.26 29.50; -14.00 2.64 28.95; -11.00 4.43 28.35; -14.94 3.24 27.78; -11.00 2.04 27.22; -14.01 3.84 26.61; -13.02 0.84 26.05; -11.54 1.44 25.83; -13.99 -0.35 25.52; -10.58 0.26 25.30; -11.58 2.64 24.74; -13.44 4.43 24.13; -12.52 3.22 23.58; -13.46 2.03 23.01; -11.60 3.79 22.38; -10.59 0.77 21.89; -13.97 1.46 21.59; -11.56 -0.39 21.31; -13.02 0.26 21.08; -13.97 2.66 20.50; -11.01 4.39 19.92; -14.93 3.26 19.35; -11.07 2.00 18.79; -14.02 3.83 18.15; -13.16 0.86 17.62; -11.59 1.24 17.48; -14.08 4.99 16.98; -10.79 -0.16 17.09; -11.25 2.17 16.15; -3.09 2.60 6.00; -3.75 4.07 8.10; -3.09 2.60 10.32; -3.73 4.05 12.49; -3.15 2.55 14.67; -5.75 3.09 6.00; -6.41 4.56 8.10; -5.75 3.10 10.33; -6.43 4.53 12.57; -5.65 3.11 14.69; -4.42 0.15 6.00; -5.08 1.62 8.10; -4.42 0.16 10.32; -5.11 1.64 12.51; -4.33 0.05 14.59; -8.41 3.58 6.00; -9.07 5.04 8.10; -8.41 3.58 10.34; -9.09 5.05 12.56; -8.40 3.80 14.85; -7.08 0.64 6.00; -7.74 2.11 8.10; -7.09 0.64 10.33; -7.73 2.08 12.55; -7.16 0.67 14.70; -11.07 4.07 6.00; -11.73 0.15 8.10; -11.06 4.08 10.31; -11.71 0.16 12.54; -11.10 4.11 14.89; -9.74 1.13 6.00; -10.40 2.60 8.10; -9.73 1.14 10.33; -10.37 2.63 12.61; -9.78 1.17 14.63; -13.73 4.56 6.00; -14.39 0.64 8.10; -13.72 4.56 10.31; -14.42 0.65 12.46; -13.69 4.57 14.56; -12.40 1.62 6.00; -13.06 3.09 8.10; -12.38 1.63 10.33; -13.02 3.06 12.49; -12.54 1.61 14.58; -1.76 5.05 6.00; -2.42 1.13 8.10; -1.77 5.04 10.29; -2.42 1.13 12.54; -1.73 5.05 14.71; -0.43 2.11 6.00; -1.09 3.58 8.10; -0.43 2.11 10.31; -1.10 3.58 12.54; -0.42 2.19 14.64"}, "run_times": ["structure search with the learned potential PET-MAD and D3 (190 atoms): 550 s on 16 vCPUs (AMD EPYC).", "r²SCAN+rVV10 relaxation of the stack in our DFT code (190 atoms): 849 s on 32 vCPUs (AMD EPYC).", "r²SCAN+rVV10 gating of the stack with frozen ions in our DFT code (190 atoms): 584 s on 32 vCPUs (AMD EPYC).", "r²SCAN+rVV10 gating of the stack with relaxed ions in our DFT code (190 atoms): 982 s on 60 vCPUs (AMD EPYC).", "r²SCAN+rVV10 dielectric response of the bulk crystal in our DFT code (9 atoms): 28 s on 16 vCPUs (AMD EPYC)."]}